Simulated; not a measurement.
{"formula": "Na10SrSn12", "space_group": "I-43m", "property": "phonon spectrum", "method": {"name": "harmonic phonons by finite displacements in r²SCAN", "program": "The DFT code for the forces and phonopy 4.13 for the interpolation, with our own scripts for the force constants and sums", "known_error": "In our tests of r²SCAN on insulators without moments, the highest optical frequency at Γ, without any longitudinal shift, was typically 1.3% from the measured one (91 crystals) and the entropy at 298 K 1.2% (62), with nine in ten within about 6 and 4%, but one soft polar mode was 30% too low."}, "notes": ["The force constants are from frozen waves at 3 distinct wavevectors, on a superlattice that is at least 19 Å across.", "The LO–TO splitting is from Born charges and ε∞ found by perturbation theory with r²SCAN.", "The sums over the modes are given whether or not the crystal survives to each temperature, and leave out anharmonicity and thermal expansion.", "An instability between the calculated wavevectors could be missed, as could a weak one to a uniform strain.", "The Debye temperature is that of a Debye spectrum with the same mean frequency, and can lie far from the usual one, which rests on the sound waves.", "The dispersion's lines are in the reciprocal axes of the conventional cell, and run from Γ up to the wave that doubles the primitive cell. A point with * is interpolated, which is least sure for the lowest branches, and can make a real mode imaginary. At ζ = 0 the longitudinal modes have their shift for that direction.", "The values leave out spin–orbit coupling."], "structure": {"cell": {"a": 11.261}, "sites": [["Na", "8c", 0.1941, 0.1941, 0.1941], ["Na", "12d", 0.25, 0.5, 0], ["Sr", "2a", 0, 0, 0], ["Sn", "24g", 0.0917, 0.0917, 0.7202]], "relaxed_in": "r²SCAN", "starting_structure": "a measured one from the Crystallography Open Database"}, "values": {"has_imaginary_modes": false, "highest_frequency_cm-1": 171, "optical_frequencies_at_gamma_cm-1": [27, 27, 27, 39, 39, 39, 52, 55, 55, 71, 71, 71, 84, 84, 84, 86, 86, 86, 86, 86, 89, 89, 89, 95, 95, 95, 104, 104, 104, 105, 105, 105, 111, 111, 111, 111, 120, 120, 120, 133, 133, 133, 135, 135, 135, 135, 135, 140, 140, 140, 141, 141, 141, 141, 148, 148, 150, 150, 150, 154, 154, 154, 165, 168, 168, 168], "frequencies_at_zone_boundary_cm-1": {"N": [22, 23, 24, 27, 31, 33, 39, 43, 47, 52, 55, 57, 64, 72, 74, 77, 79, 83, 85, 85, 86, 87, 89, 90, 91, 92, 94, 96, 98, 101, 102, 103, 105, 106, 107, 109, 109, 115, 117, 120, 122, 124, 125, 126, 127, 130, 131, 132, 132, 133, 135, 139, 142, 142, 144, 147, 147, 148, 148, 151, 151, 153, 154, 158, 165, 165, 167, 167, 170], "H": [24, 24, 24, 37, 37, 37, 42, 42, 42, 64, 64, 69, 69, 69, 70, 80, 80, 80, 84, 84, 89, 89, 89, 89, 89, 89, 92, 92, 92, 95, 95, 95, 102, 103, 103, 117, 117, 117, 124, 124, 124, 125, 125, 125, 130, 130, 131, 131, 131, 133, 133, 133, 136, 145, 145, 145, 145, 145, 148, 148, 148, 160, 160, 160, 162, 164, 164, 164, 170]}, "dispersion_cm-1": {"(ζ, 0, 0)": {"ζ = 0": [0, 0, 0, 27, 27, 27, 39, 39, 39, 52, 55, 55, 71, 71, 71, 84, 84, 84, 86, 86, 86, 86, 86, 89, 89, 89, 95, 95, 99, 104, 104, 104, 105, 105, 106, 111, 111, 111, 111, 120, 120, 121, 133, 133, 135, 135, 135, 135, 135, 137, 140, 140, 140, 141, 141, 141, 141, 148, 148, 150, 150, 154, 154, 154, 163, 165, 168, 168, 168], "ζ = 1/2*": [22, 22, 28, 31, 31, 36, 36, 36, 39, 54, 58, 61, 68, 68, 69, 78, 81, 81, 82, 86, 86, 86, 90, 90, 90, 92, 95, 95, 95, 101, 102, 103, 103, 110, 110, 111, 111, 115, 117, 121, 121, 124, 125, 127, 127, 127, 131, 131, 135, 135, 135, 136, 140, 144, 147, 147, 147, 147, 148, 149, 149, 153, 157, 157, 164, 165, 166, 166, 168], "ζ = 1": [24, 24, 24, 37, 37, 37, 42, 42, 42, 64, 64, 69, 69, 69, 70, 80, 80, 80, 84, 84, 89, 89, 89, 89, 89, 89, 92, 92, 92, 95, 95, 95, 102, 103, 103, 117, 117, 117, 124, 124, 124, 125, 125, 125, 130, 130, 131, 131, 131, 133, 133, 133, 136, 145, 145, 145, 145, 145, 148, 148, 148, 160, 160, 160, 162, 164, 164, 164, 170]}, "(ζ, ζ, 0)": {"ζ = 0": [0, 0, 0, 27, 27, 27, 39, 39, 39, 52, 55, 55, 71, 71, 71, 84, 84, 84, 86, 86, 86, 86, 86, 89, 89, 89, 95, 95, 99, 104, 104, 104, 105, 105, 106, 111, 111, 111, 111, 120, 120, 121, 133, 133, 135, 135, 135, 135, 135, 137, 140, 140, 140, 141, 141, 141, 141, 148, 148, 150, 150, 154, 154, 154, 163, 165, 168, 168, 168], "ζ = 1/4*": [14, 19, 26, 27, 29, 32, 36, 37, 40, 53, 56, 56, 66, 70, 72, 79, 80, 81, 84, 84, 86, 87, 89, 90, 93, 93, 94, 95, 98, 102, 103, 104, 105, 107, 107, 111, 112, 113, 114, 120, 121, 123, 126, 129, 129, 131, 132, 133, 135, 136, 136, 139, 140, 144, 145, 146, 147, 147, 148, 148, 151, 153, 154, 155, 165, 166, 167, 168, 168], "ζ = 1/2": [22, 23, 24, 27, 31, 33, 39, 43, 47, 52, 55, 57, 64, 72, 74, 77, 79, 83, 85, 85, 86, 87, 89, 90, 91, 92, 94, 96, 98, 101, 102, 103, 105, 106, 107, 109, 109, 115, 117, 120, 122, 124, 125, 126, 127, 130, 131, 132, 132, 133, 135, 139, 142, 142, 144, 147, 147, 148, 148, 151, 151, 153, 154, 158, 165, 165, 167, 167, 170]}, "(ζ, ζ, ζ)": {"ζ = 0": [0, 0, 0, 27, 27, 27, 39, 39, 39, 52, 55, 55, 71, 71, 71, 84, 84, 84, 86, 86, 86, 86, 86, 89, 89, 89, 95, 95, 99, 104, 104, 104, 105, 105, 106, 111, 111, 111, 111, 120, 120, 121, 133, 133, 135, 135, 135, 135, 135, 137, 140, 140, 140, 141, 141, 141, 141, 148, 148, 150, 150, 154, 154, 154, 163, 165, 168, 168, 168], "ζ = 1/2*": [22, 22, 22, 33, 33, 33, 43, 43, 43, 49, 55, 55, 75, 75, 75, 76, 76, 82, 82, 82, 88, 88, 88, 91, 91, 91, 98, 98, 98, 99, 99, 103, 106, 106, 106, 108, 108, 108, 123, 123, 123, 124, 125, 125, 125, 131, 131, 133, 135, 135, 135, 138, 138, 145, 145, 145, 146, 146, 146, 152, 152, 156, 156, 156, 160, 166, 166, 166, 170], "ζ = 1": [24, 24, 24, 37, 37, 37, 42, 42, 42, 64, 64, 69, 69, 69, 70, 80, 80, 80, 84, 84, 89, 89, 89, 89, 89, 89, 92, 92, 92, 95, 95, 95, 102, 103, 103, 117, 117, 117, 124, 124, 124, 125, 125, 125, 130, 130, 131, 131, 131, 133, 133, 133, 136, 145, 145, 145, 145, 145, 148, 148, 148, 160, 160, 160, 162, 164, 164, 164, 170]}}, "density_of_states": {"bin_width_cm-1": 10, "percent_of_modes": [0, 1, 6, 5, 2, 4, 2, 5, 10, 9, 8, 5, 10, 10, 11, 6, 7, 0]}, "mean_frequency_cm-1": 105, "mean_frequency_by_element_cm-1": {"Na": 117, "Sr": 127, "Sn": 94}, "debye_temperature_of_the_mean_frequency_K": 202, "widest_gap_cm-1": 0, "zero_point_energy_meV_per_atom": 19.6, "vibrational_free_energy_meV_per_atom": {"50 K": 18, "100 K": 11, "200 K": -19, "298 K": -60, "600 K": -230, "1000 K": -516}, "vibrational_entropy_J_per_K_mol_atoms": {"50 K": 8.2, "100 K": 19.9, "200 K": 35.3, "298 K": 44.9, "600 K": 62.1, "1000 K": 74.8}, "isochoric_heat_capacity_J_per_K_mol_atoms": {"50 K": 12.6, "100 K": 20.3, "200 K": 23.6, "298 K": 24.3, "600 K": 24.8, "1000 K": 24.9}, "isochoric_specific_heat_at_298_K_J_per_g_K": 0.321, "mean_on_site_force_constant_N_per_m": {"Na": 20, "Sr": 89, "Sn": 76}, "rms_displacement_along_one_axis_at_298_K_Å": {"Na": 0.189, "Sr": 0.106, "Sn": 0.151}, "rms_displacement_along_one_axis_at_0_K_Å": {"Na": 0.084, "Sr": 0.042, "Sn": 0.047}}, "ground_state": {"method": "r²SCAN", "program": "dft", "energy_above_hull_meV_per_atom": 0, "magnetic_order": "none"}, "notes_on_the_results": {"notes": ["The optical frequencies at Γ are without the shift of the longitudinal modes, which takes none above the highest.", "The zone's boundary is listed only where a wave doubles the cell. The softest mode there has 86% of its kinetic energy on Sn, and moves the atoms mostly across the wavevector. Sn moves furthest.", "The spectrum has no gap wider than 6 cm⁻¹.", "The remaining notes are on the crystal's structure and ground state.", "At its size, the gap in r²SCAN is typically 20 to 40% too narrow, by our tests, and can be under half the real one."]}, "run_times": {"this_property": ["r²SCAN single point (23 atoms, 128 k-points): 46 s on 4 vCPUs (AMD EPYC).", "r²SCAN single point, 32 runs: from 53 s (23 atoms, 128 k-points) to 2.5 min (46 atoms, 64 k-points) on 16 vCPUs (AMD EPYC), summing to 58 min.", "r²SCAN DFPT permittivity and Born charges with their ground state (23 atoms, 32 k-points, 108-point k-mesh for the density and further k-points of its own for the field's response): 1.8 min on 16 vCPUs (AMD EPYC).", "phonopy, phonon spectrum and thermal properties from given force constants (23 atoms): 4 s on 4 vCPUs (AMD EPYC).", "phonopy, phonon density of states from given force constants (23 atoms): 3 s on 4 vCPUs (AMD EPYC).", "phonopy, phonon dispersion from given force constants (23 atoms): 3 s on 4 vCPUs (AMD EPYC).", "Together these used 16 vCPU-hours."]}}